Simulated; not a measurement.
{"formula": "Sr2Pt3Zn4Sn", "space_group": "P-4m2", "property": "plasma frequency and Fermi velocity", "method": {"name": "r²SCAN", "program": "The DFT code and BoltzTraP2 26.3.1", "known_error": "In our tests on 28 metals, its plasma frequencies missed the measured ones by 13% in the median and were mostly too high, most of all in the magnets Fe and FeSn, at 1.7 and 2.6 times the measured."}, "notes": ["BoltzTraP2 interpolated the bands from 1632 irreducible k-points. The sums over the Fermi surface are at 300 K, without spin–orbit coupling. The plasma frequency is Drude's, unscreened. All electrons are taken to have one mean free path λ, which isn't calculated. Correlations that make electrons heavier are left out."], "values": {"plasma_frequency_eV": 4.47, "rms_fermi_velocity_1e5_m_per_s": 7.19, "resistivity_times_mean_free_path_1e-16_ohm_m2": 18.6, "lowest_plasma_frequency_eV": 2.81, "highest_plasma_frequency_eV": 5.11, "resistivity_times_mean_free_path_along_best_axis_1e-16_ohm_m2": 14.3, "resistivity_times_mean_free_path_along_worst_axis_1e-16_ohm_m2": 46.9}, "structure": {"cell": {"a": 4.252, "c": 11.214}, "sites": [["Sr", "2g", 0, 0.5, 0.2602], ["Pt", "1a", 0, 0, 0], ["Pt", "2g", 0, 0.5, 0.6279], ["Zn", "1c", 0.5, 0.5, 0.5], ["Zn", "1d", 0, 0, 0.5], ["Zn", "2g", 0, 0.5, 0.8532], ["Sn", "1b", 0.5, 0.5, 0]], "relaxed_in": "r²SCAN", "starting_structure": "a calculated one from the Alexandria database"}, "ground_state": {"method": "r²SCAN", "program": "dft", "energy_above_hull_meV_per_atom": 59, "magnetic_order": "none"}, "notes_on_the_results": {"notes": ["The plasma frequency is 5.11 eV in the ab plane and 2.81 along c, with a root mean square of 4.47. On their own k-mesh, these sums have 0.30 states per eV and atom at the Fermi level.", "The resistivity times λ is 14.3 × 10⁻¹⁶ Ω m² in the ab plane and 46.9 along c, with a harmonic mean of 18.6."]}, "run_times": {"this_property": ["r²SCAN single point with band energies (10 atoms, 256 k-points, bands at 50 k-points): 35 s on 4 vCPUs (AMD EPYC).", "r²SCAN single point with band energies, 9 runs (10 atoms, 256 k-points): from 15 s (bands at 105 k-points) to 42 s (bands at 320 k-points) on 16 vCPUs (AMD EPYC), summing to 4.5 min.", "BoltzTraP2, band interpolation and Boltzmann transport, 5 runs (10 atoms, 9 bands): from 7 s (105 irreducible k-points) to 31 s (1,632 irreducible k-points) on 4 vCPUs (AMD EPYC), summing to 66 s.", "Together these used 79 vCPU-minutes."]}}